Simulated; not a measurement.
{"formula": "La2Ni3PtGe4", "space_group": "P-4m2", "property": "relaxed structure and formation energy", "method": {"name": "r²SCAN", "program": "dft", "known_error": "On magnetic metals in our tests, it missed measured formation enthalpies by 0.08 eV per atom and volumes by 2% on average. Its competing phases and elements may have used any of our builds. Put on one zero, their energies agreed within 0.13 meV per atom in nine of ten, but about one magnetic run in fifty ended in another state."}, "notes": ["A learned potential took the relaxation's first steps, and DFT finished it. No distortion of lower symmetry was looked for, except any that an order of spins or orbitals brings, so the crystal may be unstable against one.", "The values with spin–orbit coupling rest on a further run, with no atom moved and the spins started along c. All the others leave it out.", "The hull is built from a list of measured and predicted phases of these elements, in the same method. Most of those were relaxed by a learned potential and then loosely by DFT, which in a few left the potential's cell as it was.", "In our tests the cohesive energies of 22 transition metals missed by 0.4 eV per atom on average, and a compound carries its elements' errors in proportion.", "The states at the Fermi level are averaged over about 0.1 eV.", "A label such as Ni1 counts that element's sites, in the structure's order.", "The formation energy is relative to double hcp La, ferromagnetic fcc Ni, fcc Pt and diamond Ge.", "Our list of phases has no other structure of this formula, so none was compared.", "r²SCAN can give a metal moments that are too large, or that the real one lacks, and can choose the wrong order."], "caution": "Some of these results are doubtful; see the notes after them.", "values": {"formation_energy_eV_per_atom": -0.784, "energy_above_hull_meV_per_atom": 3, "cohesive_energy_eV_per_atom": 5.09, "band_gap_eV": 0.0, "states_at_fermi_level_per_eV_per_atom": 0.54, "unenhanced_sommerfeld_coefficient_mJ_per_K2_per_mol_of_atoms": 1.27, "density_g_per_cm3": 8.87, "volume_Å3_per_atom": 17.59, "magnetic_order": "ferromagnetic", "kind_of_order_is_decided_in_this_method": false, "net_moment_μB_per_formula_unit": 0.9, "formation_energy_with_spin_orbit_eV_per_atom": -0.782, "band_gap_with_spin_orbit_eV": 0.0, "states_at_fermi_level_with_spin_orbit_per_eV_per_atom": 0.52, "dimensions_of_bonding": 3, "is_polar": false, "nearest_neighbours_Å": {"Ni–Ge": 2.41, "Pt–Ge": 2.52, "La–Ge": 3.19}, "neighbours": {"La": "8 Ge (4 at 3.19 and 4 at 3.21 Å), 6 Ni (4 at 3.22 and 2 at 3.31 Å) and 2 Pt at 3.31 Å", "Ni1": "4 Ge at 2.52 Å, 4 Pt at 2.97 Å and 4 La at 3.31 Å", "Ni2": "5 Ge at 2.41 Å and 4 La at 3.22 Å", "Pt": "4 Ge at 2.52 Å, 4 Ni at 2.97 Å and 4 La at 3.31 Å", "Ge1 and Ge2": "4 Ni at 2.41 Å, 4 Ge at 2.97 Å and 4 La at 3.21 Å", "Ge3": "3 Ni (1 at 2.41 and 2 at 2.52 Å), 2 Pt at 2.52 Å and 4 La at 3.19 Å"}, "shortest_distances_of_other_pairs_Å": {"Ni–Ni": 3.79}, "lowest_mixture_of_other_formulas": [{"formula": "LaNi2Ge2", "space_group": "I4/mmm", "share_of_atoms": 0.75, "formation_energy_eV_per_atom": -0.701, "structure_is_from": "the Materials Project"}, {"formula": "LaPt2Ge2", "space_group": "P2_1/c", "share_of_atoms": 0.25, "formation_energy_eV_per_atom": -1.045, "structure_is_from": "the Materials Project"}], "energy_above_that_mixture_meV_per_atom": 3}, "structure": {"cell": {"a": 4.205, "c": 9.949}, "sites": [["La", "2g", 0, 0.5, 0.2564], ["Ni", "1a", 0, 0, 0], ["Ni", "2g", 0, 0.5, 0.6182], ["Pt", "1b", 0.5, 0.5, 0], ["Ge", "1c", 0.5, 0.5, 0.5], ["Ge", "1d", 0, 0, 0.5], ["Ge", "2g", 0, 0.5, 0.8607]], "relaxed_in": "r²SCAN", "before_relaxation": {"source": "a calculated one from the Alexandria database", "space_group": "P-4m2", "cell": {"a": 4.254, "c": 9.906}, "sites": [["La", "2g", 0, 0.5, 0.2552], ["Ni", "1a", 0, 0, 0], ["Ni", "2g", 0, 0.5, 0.6197], ["Pt", "1b", 0.5, 0.5, 0], ["Ge", "1c", 0.5, 0.5, 0.5], ["Ge", "1d", 0, 0, 0.5], ["Ge", "2g", 0, 0.5, 0.8632]]}}, "notes_on_the_results": {"notes": ["The relaxed crystal is itself among the listed phases, one from Alexandria.", "The magnetic order is undecided, since the lowest states are too close to rank with confidence."]}, "run_times": {"relaxation_and_ground_state": ["The learned potential PET-OMat, first guess at the structure, which DFT may not use (10 atoms): 8 s on 4 vCPUs (Intel Xeon).", "r²SCAN single point, 13 runs: from 12 s (10 atoms, 196 k-points, light settings) to 63 s (20 atoms, 98 k-points, spin-polarised, light settings) on 4 vCPUs (AMD EPYC), summing to 6.6 min.", "r²SCAN single point, 7 runs (spin-polarised): from 20 s (20 atoms, 108 k-points, light settings) to 4.8 min (40 atoms, 216 k-points) on 16 vCPUs (AMD EPYC), summing to 9.3 min.", "r²SCAN relaxation, 5 runs: from 15 s (10 atoms, 256 k-points, 4 steps) to 2.9 min (40 atoms, 64 k-points, spin-polarised, 5 steps) on 16 vCPUs (AMD EPYC), summing to 4.4 min.", "r²SCAN single point, 2 runs (20 atoms, spin-polarised, light settings): 78 s (128 k-points) and 1.7 min (108 k-points) on 16 vCPUs (AMD EPYC).", "r²SCAN single point with band energies (10 atoms, 864 k-points, bands at 126 k-points, spin-polarised): 42 s on 16 vCPUs (AMD EPYC).", "r²SCAN single point with density of states (10 atoms, 147 k-points, 1,176-point k-mesh for the density of states, spin-polarised): 19 s on 16 vCPUs (AMD EPYC).", "r²SCAN+SOC single point with density of states (10 atoms, 147 k-points, 1,176-point k-mesh for the density of states): 47 s on 16 vCPUs (AMD EPYC).", "Together these used 5.4 vCPU-hours."]}}